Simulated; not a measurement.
{"defect": "a dangling bond on Si, backed by two O and one Si", "passivant": "SH", "place": "1.4 Å into the amorphous SiO₂ from interface 1, strained Si₀.₇₅Ge₀.₂₅(110) under SiO₂", "stack": "SiO₂ on strained Si₀.₇₅Ge₀.₂₅(110)", "series": ["one dangling bond's passivants (at H123, a dangling bond on Si, backed by two O and one Si) in a stack of SiO₂ on strained Si₀.₇₅Ge₀.₂₅(110), by the passivant", "SH on the dangling bonds in a stack of SiO₂ on strained Si₀.₇₅Ge₀.₂₅(110)", "SH, at the dangling bond that H123 leaves in a stack of SiO₂ on Si(110), and in stacks of the same bonding, by the channel's share of Ge"], "model": "The clean cell has 231 atoms and is 10.9 × 11.5 Å in the plane. It repeats 19 Å of Si₀.₇₅Ge₀.₂₅ and 12 Å of amorphous SiO₂, with no vacuum. In the plane the Si₀.₇₅Ge₀.₂₅ has r²SCAN's lattice constant of Si (a = 5.444 Å). The alloy has its share of Ge in each plane, at random, but its atoms that bond to the film's anions are all Si, and so are those that bear H. Its band edges are those of a 16-atom cell, which in r²SCAN lay within 0.06 eV (about 10% of the gap) of the mean of six random 64-atom ones. The film is one small, fully bonded network of about 2.3 g/cm³, which stands in for the glass. The channel's atoms with one, two and three bonds to O number 10, 1 and 0 at interface 1, and 10, 0 and 0 at interface 2. The cell has the bonds of a model of SiO₂ on Si(110). That is one of 48 networks that were annealed by switching bonds under a model of springs, with six H atoms on chosen sorts of site. The learned potential PET-MAD relaxed the lowest, and r²SCAN chose among eight for a low energy, a clean gap, a small field in the channel and a usual density. The cell was aged until 47 anneals and pushes with PET-MAD proposed nothing that r²SCAN put 0.01 eV lower. r²SCAN then relaxed its atoms and its period. A real interface has many local structures, and this is only one.", "method": "Plane-wave PAW DFT in our DFT code, with waves that fade out about a cutoff of 510 eV and end at 561, the one k-point (¼, ¼, ¼) and 0.01 eV of Gaussian smearing. The meta-GGA r²SCAN and the screened hybrid HSE06 each relaxed all the atoms, at a fixed lattice. The learned potential PET-MAD, which knows no charge, relaxed 12 starts of the bare defect and 50 with the passivant, and proposed their forms. Rough neutral single points, and then the relaxed states' orbitals, suggested which charges could be stable with the Fermi level between about -1.6 and 2.5 eV on HSE06's scale below. No charge past ±4 was tried, nor past ±2 in a cell that differs from the clean one only by an O atom or an added H. r²SCAN relaxed the likeliest forms, and any that were built by rule, with the charge +1, 0 or −1 when bare and 0 with the passivant. In each charge that the passivated one held, it also relaxed any new form among the lowest two that another learned potential found from those forms and 32 or more distortions. For the passivated defect that search had two rounds, whose starts and forms are counted together, repeats included. The second had more and other distortions, and handed up to twice as many forms to r²SCAN. HSE06 relaxed the lowest of them, and further starts. Each charge's lowest state was then solved again with a free spin and a search for lower electronic states. A charge counts only if it stays at the defect, and its periodic images are removed by this study's own solution of Komsa and Pasquarello's model for layered dielectrics. The single points are only of the charges that HSE06 holds. So small a cell can't show a shallow level. A layer's band edges are calculated apart, in the same functional on a k-mesh, and lined up by the potential at its inner atoms. They are the bulk material's, and lack a thin layer's confinement, though a monolayer's are those of the lone sheet. A crystal's have r²SCAN's shift from spin–orbit coupling, which nothing else has, and a glass's lie in the tails of its bands. No energy has vibrations or temperature.", "known_errors": "Against 10 measured activation energies of H₂'s reaction with dangling bonds and of the H's loss, with zero-point terms, HSE06 was 0.35 eV off on average (16% of their size). That missed our marks, but beat predicting no change between like cases. The others' mean misses were: HISS 0.36 eV (17%), r²SCAN 0.39 eV (18%). At the Si and Ge of a channel, its barriers counted from H₂ in the gas were on average 0.33 eV too low (21%), and its energies to free an H atom 0.48 eV too high (18%). Some of the measured barriers count from H₂ dissolved in the oxide, which could move that first error by 0.1 eV (6%) either way. Those are all in Si, SiGe, SiC or SiO₂, and no other material's, passivant's or step's energy was checked. r²SCAN's anharmonic X–H stretches were on average 2.6% from 12 measured ones, some of them on free surfaces. That failed our check, as it did no better between like cases than predicting no change. Against 10 measured levels of dangling bonds at Si and SiC under SiO₂, HSE06 was 0.58 eV off on average (28% of the gap). That failed our check, as it did no better between like cases than predicting no change. On Si its +1/0 levels were on average 0.31 eV too low (28%), and its 0/−1 levels 0.13 eV too high (12%). On SiC those of a C adatom over a second-layer C, which may not be the measured centre, were 2.01 eV too high (62%). Against 46 measured levels of main-group defects in bulk crystals, placed in the middle of such stacks' channels, HSE06 gave a value for 43, and was 0.13 eV off on average (7% of the gap). That missed our marks, but beat predicting no change between like cases. Against 24 measured levels of transition metals placed likewise, HSE06 was 0.18 eV off on average (13% of the gap). That passed our check. Against 9 measured levels in insulators, which are less surely assigned, HSE06 gave a value for 7, and was 0.54 eV off on average (8% of the insulator's calculated gap), mostly too low. That missed our marks, but beat predicting no change between like cases. Against 36 measured valence offsets at insulators, HSE06 was 0.73 eV off on average (36% of their size), mostly too low. That missed our marks, but beat predicting no change between like cases. HSE06's isotropic hyperfine couplings were a median of 22% from 9 measured ones. That missed our marks, but beat predicting no change between like cases. A 4×4 k-mesh moved r²SCAN's formation energies of seven defects by up to 0.03 eV (about 1%) in a stack on Si that is 12 Å wide, and a Si vacancy's by 0.18 eV (about 5%) in one of 11 Å. The search for forms had one round unless the method says two, and it can miss a lower one, above all in a glass. After one round, a harder search put some charge over 0.1 eV lower in r²SCAN in 18 of 70 random defects, by 0.55 eV on average (19% of those formation energies) and up to 1.3. After two, a third round did so in 8 of 50 others, by 0.47 eV on average (23% of those formation energies) and up to 1.0. A state with fewer than two unpaired electrons had our DFT code's light search for lower electronic states, and its standard one lowered none of 180 such states. In 139 defects, VASP's r²SCAN levels on the same structures differed by 0.02 eV on average (0.8% of the first layer's HSE06 gap). In 73 cases drawn at random, a wider search from another seed found a passivated form over 0.1 eV lower in r²SCAN for 21, by up to 3.44 eV (74% of its binding energy). In 69 cases, VASP's r²SCAN binding energy on the same structures differed by 0.03 eV on average (0.5%).", "notes": ["The stack was built round an H atom at this site, so a larger passivant may have less room than one that was there as the insulator grew.", "In each charge the search preferred forms in which the passivant stays as a cap on that atom. One with other bonds can be lower.", "Bare: The defect may have further levels in its own layer's wider gap, since a charge whose orbital lies in the bands of Si₀.₇₅Ge₀.₂₅ can't be kept on it here.", "Bare: At a level outside the gap of Si₀.₇₅Ge₀.₂₅, one of the two charges would in time give its carrier to those bands. It stays at the defect here, since this thin cell's gap is wider or its own atoms hold it.", "With the passivant: No other charge was run, as no form had an orbital at the defect that could take one in that range. This cell can't show a shallow level.", "With the passivant: The defect may have further levels in its own layer's wider gap, since a charge whose orbital lies in the bands of Si₀.₇₅Ge₀.₂₅ can't be kept on it here.", "With the passivant: In charge 0 it lies 2.4 Å into the amorphous SiO₂ from interface 1, strained Si₀.₇₅Ge₀.₂₅(110) under SiO₂."], "conventions": "Edges, levels and orbitals count from each functional's own valence edge of Si₀.₇₅Ge₀.₂₅, where that layer comes nearest to the bare defect. A built-in field makes that edge vary with depth, which moves any energy that changes the charge. A binding energy is what it takes to remove the passivant, and a reaction energy is negative where passivation gives energy off. A solid element has its r²SCAN structure, a dense k-mesh, and no spin unless it's Cr, Mn, Fe, Co or Ni. An energy at an edge or at mid-gap has the Fermi level there in Si₀.₇₅Ge₀.₂₅, and each defect in its lowest held charge. Atoms keep their numbers in the clean stack, added ones follow those, and z runs across the layers. Each near atom is at its periodic image nearest the defect, so a bond may cross the cell's edge. An IAO charge is an atom's charge in our DFT code's intrinsic atomic orbitals.", "band_edges_eV": {"HSE06": {"Si₀.₇₅Ge₀.₂₅": {"valence": 0.0, "conduction": 0.9}, "amorphous SiO₂": {"valence": -3.81, "conduction": 3.66}}, "HISS": {"Si₀.₇₅Ge₀.₂₅": {"valence": 0.0, "conduction": 1.16}, "amorphous SiO₂": {"valence": -4.32, "conduction": 4.22}}, "TASK": {"Si₀.₇₅Ge₀.₂₅": {"valence": 0.0, "conduction": 0.82}, "amorphous SiO₂": {"valence": -3.56, "conduction": 4.94}}, "r²SCAN": {"Si₀.₇₅Ge₀.₂₅": {"valence": 0.0, "conduction": 0.55}, "amorphous SiO₂": {"valence": -3.21, "conduction": 3.16}}, "G₀W₀ from HSE06, in the bulk crystal, on HSE06's scale, with no like correction to the defect's levels": {"known_error": "G₀W₀'s edges aren't shown to be better than the hybrids'. It has no vertex terms or vibrations, its gap of Si is 1.41 eV, or 26% over the 1.12 measured at room temperature, and a start from r²SCAN made seven crystals' gaps 6 to 15% narrower.", "Si₀.₇₅Ge₀.₂₅": {"valence": -0.55, "conduction": 0.61}}}, "binding_energy_eV": {"against a free SH radical": {"with both in charge 0": {"HSE06": 2.97, "HISS": 3.05, "r²SCAN": 3.12}, "at the valence edge": {"HSE06": 2.62, "HISS": 2.57, "r²SCAN": 3.07}, "at mid-gap": {"HSE06": 2.97, "HISS": 3.05, "r²SCAN": 3.12}, "at the conduction edge": {"HSE06": 2.97, "HISS": 3.05, "r²SCAN": 3.12}}}, "reaction_energy_at_mid-gap_eV": {"exchanging atoms with orthorhombic S₈ and H₂ molecules": {"HSE06": -1.62, "HISS": -1.82, "r²SCAN": -1.68}, "from H₂S, giving off 1/2 H₂": {"HSE06": -1.2, "HISS": -1.32, "r²SCAN": -1.39}}, "effect on the gap of Si₀.₇₅Ge₀.₂₅": {"bare, it has a deep level in the gap; with the passivant, it is neutral across the gap": ["HSE06", "HISS", "r²SCAN"]}, "lowest_held_charges_as_the_Fermi_level_rises_through_that_gap": {"bare": {"HSE06": ["+1", "0"], "HISS": ["+1", "0"], "TASK": ["0"], "r²SCAN": ["+1", "0"]}, "passivated": {"HSE06": ["0"], "HISS": ["0"], "r²SCAN": ["0"]}}, "charge_transition_levels_eV": {"bare": {"+1/0": {"HSE06": 0.35, "HISS": 0.49, "TASK": -0.01, "r²SCAN": 0.05}, "0/−1": {"HSE06": 1.23, "HISS": 1.6, "TASK": 1.16, "r²SCAN": 0.96}}, "passivated": "No deep level was found."}, "agreement_of_the_functionals": {"spread_of_the_binding_energy_at_mid-gap": "0.15 eV, or 5% of HSE06's binding energy", "all_give_the_reaction_with_the_elements_one_sign": true, "all_give_one_effect_on_the_gap": true}, "bare_at_mid-gap_in_HSE06": [{"charge": "0", "net_spin_moment_mu_B": 1, "atoms": [{"atom": "Si122", "bonds_angstrom": {"O228": 1.623, "O189": 1.63, "Si113": 2.337}, "bond_angles_degrees": [111.4, 112.2, 114.5], "iao_charge": 1.03, "iao_charge_in_the_clean_stack": 1.2}], "largest_move_of_a_host_atom_angstrom": {"within 5 Å": 0.04, "beyond": 0.02}, "hirshfeld_spins": {"Si122": 0.56, "Si113": 0.13}, "hyperfine_couplings_MHz": [{"atom": "Si122", "isotope": "Si-29", "isotropic": -709.2, "principal_values": [-823.1, -655.8, -648.6]}, {"atom": "Si113", "isotope": "Si-29", "isotropic": -157.4, "principal_values": [-186.9, -146.4, -138.8]}, {"atom": "O189", "isotope": "O-17", "isotropic": -50.6, "principal_values": [-64.8, -44.1, -42.9]}, {"atom": "O228", "isotope": "O-17", "isotropic": -46.8, "principal_values": [-63.7, -39.0, -37.7]}], "localised_orbitals": [{"eV": -0.23, "spin": "up", "filling": 1.0, "share_on_the_near_atoms": 0.67, "largest_shares": {"Si122": 0.37, "Si113": 0.14}}], "included_correction_for_periodic_images_eV": 0.0}], "passivated_in_HSE06": [{"charge": "0", "net_spin_moment_mu_B": 0, "atoms": [{"atom": "S232", "bonds_angstrom": {"H233": 1.347, "Si122": 2.106}, "bond_angles_degrees": [93.1], "iao_charge": -0.29}, {"atom": "H233", "bonds_angstrom": {"S232": 1.347}, "iao_charge": 0.14}, {"atom": "Si122", "bonds_angstrom": {"O228": 1.617, "O189": 1.624, "S232": 2.106, "Si113": 2.332}, "bond_angles_degrees": [102.9, 105.6, 110.6, 112.1, 112.6, 112.6], "iao_charge": 1.22, "iao_charge_in_the_clean_stack": 1.2}], "new_bonds_angstrom": {"Si122–S232": 2.11, "S232–H233": 1.35}, "largest_move_of_a_host_atom_angstrom": {"within 5 Å": 0.79, "beyond": 0.22}, "included_correction_for_periodic_images_eV": 0.0, "near_atoms_angstrom": {"S232": [-0.79, 0.2, 0.04], "H233": [0.02, 0.37, 1.11], "Si122": [0.77, -0.57, -1.15], "O228": [1.95, 0.51, -0.94], "O189": [1.24, -2.05, -0.65], "Si154": [2.18, 2.1, -1.09], "O202": [-1.59, -2.46, 1.49], "O163": [-2.38, 0.26, 2.27], "Si113": [-0.05, -0.59, -3.33], "O222": [2.11, 2.8, 0.36], "O193": [-2.32, 1.58, -2.16], "Si130": [-2.65, -1.32, 1.96], "O197": [1.1, 2.89, -2.0], "O128": [0.91, 1.43, 3.28], "H129": [0.43, 0.74, 3.75], "O175": [-3.75, -1.32, 0.76], "Si157": [2.14, -3.28, -1.18], "O160": [3.3, 0.66, 2.41], "Si155": [-3.33, 2.31, -1.15], "O207": [-4.11, 1.16, -0.32], "O226": [3.37, -2.67, -2.01]}}], "hydrogen's_vibrations_in_r²SCAN": {"charge": "0", "stretches_with_only_that_bond's_atoms_moving_per_cm": [{"bond": "S232–H233", "length_angstrom": 1.348, "with_H": {"harmonic": 2634, "anharmonic_fundamental": 2537}, "with_D": {"harmonic": 1892, "anharmonic_fundamental": 1841}}]}, "higher_forms_with_the_passivant": {"charge 0": {"r²SCAN": [{"eV_higher": 0.09, "net_spin_moment_mu_B": 0, "new_bonds_angstrom": {"Si122–S232": 2.1, "S232–H233": 1.35}}, {"eV_higher": 1.53, "net_spin_moment_mu_B": 0, "new_bonds_angstrom": {"Si113–O193": 1.65, "Si118–Si155": 2.42, "Si122–S232": 2.12, "S232–H233": 1.35}, "broken_bonds_angstrom": {"Si113–Si118": 3.1, "Si155–O193": 3.36}}]}}, "run_times": ["r²SCAN relaxation in our DFT code, 8 runs (230 to 231 atoms): 51 to 164 s each on 16 vCPUs (AMD EPYC).", "search of the defect's forms with the learned potential PET-MAD, 3 runs (230 to 232 atoms): 273 to 556 s each on 16 vCPUs (AMD EPYC).", "r²SCAN single point with a search for lower states in our DFT code, 4 runs (230 to 231 atoms): 101 to 208 s each on 16 vCPUs (AMD EPYC).", "r²SCAN rough single points on the proposed forms in our DFT code, 5 runs (230 to 232 atoms): 65 to 126 s each on 16 vCPUs (AMD EPYC, AMD EPYC 9755, Intel Xeon, Intel Xeon 6975P-C).", "HSE06 relaxation in our DFT code (231 atoms): 279 s on 16 vCPUs (AMD EPYC).", "HSE06 single point with a search for lower states in our DFT code, 4 runs (230 to 231 atoms): 31 to 48 s each on one H200.", "HSE06 relaxation in our DFT code, 4 runs (230 atoms): 14 to 27 s each on one H200.", "HISS single point with a search for lower states in our DFT code, 4 runs (230 to 231 atoms): 48 to 81 s each on one H200.", "TASK single point with a search for lower states in our DFT code, 4 runs (230 to 231 atoms): 124 to 234 s each on 16 vCPUs (AMD EPYC).", "r²SCAN relaxation in our DFT code, 9 runs (232 atoms): 12 to 19 s each on one H100.", "relaxations with a learned potential, and not DFT, 2 runs (232 atoms): 6 to 11 s each on one shared H100.", "r²SCAN single point with a search for lower states in our DFT code (232 atoms): 12 s on one H100.", "HSE06 relaxation in our DFT code (232 atoms): 16 s on one H100.", "HSE06 single point with a search for lower states in our DFT code (232 atoms): 34 s on one H100.", "HISS single point with a search for lower states in our DFT code (232 atoms): 49 s on one H100.", "r²SCAN displacements of hydrogen in our DFT code (232 atoms): 585 s on 16 vCPUs (Intel Xeon Platinum 8259CL)."]}